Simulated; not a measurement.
{"material": "amorphous Dy₀.₆Zr₀.₄O₁.₇ on GaN", "family": "amorphous insulators on GaN and silicon carbide", "design": {"channel": "GaN", "host": "Dy", "guest": "Zr", "share": 0.4, "nitrogen": 0}, "what": "one periodic stack of amorphous Dy₀.₆Zr₀.₄O₁.₇ and GaN(0001), with two interfaces", "formula": "Dy24Ga120Zr16H18N120O77", "method": "Quenched from the melt with the learned potential PET-MAD, and partly relaxed in r²SCAN (our DFT code) with the channel's inner planes held. The barriers use this stack's line-up, HSE06 edges for the channel, and dielectric-dependent PBE0 edges for the vibrating glass. The channel is two mirrored halves, whose backs are capped with hydrogen and face each other across a gap.", "check_against_measurements": {"summary": "Barriers for holes were compared with 18 photoemission values from three groups, mostly of simple oxides on GaN. A change of insulator within one group's values was 0.63 eV off, against 1.03 eV for predicting no change, but among the metal oxides alone it was hardly better than predicting no change. Barriers for electrons failed the same check (1.6 eV off, no better than no change), and oxynitrides, the interface's own dipole and the other properties are unchecked.", "properties": {"barrier for holes": {"bar": "missed, with an error in a change of 0.63 eV, where 0.5 was allowed and predicting no change gives 1.03", "least_change_taken_as_resolved": "0.65 eV"}}, "failed": {"barrier for electrons": "an error in a change of 1.63 eV, against a bar of 0.50 and 1.60 for predicting no change"}}, "known_limit": "Against 12 measured cases on GaN and SiC, ten of this method's conduction edges were within about 0.8 eV, as often high as low. MgO's was about 3 eV too low, and that of an oxide of Al and Ti 1.5 eV too high. So a change in the barrier for electrons between insulators was no better than predicting none. Where our DFT code holds a lanthanide's 4f shell in the core, it uses pslibrary's PAW files with an added f projector. That projector was set by agreement with VASP, so a repeat in VASP isn't wholly independent.", "caveats": ["The learned potential treated Dy as Y. DFT has Dy with its 4f shell in the core, so the edges leave out any 4f levels.", "By our own rule, a cell is partly crystallised if its cations' strongest Bragg peak is over half a perfect crystal's. Glassy ones have 0.15 to 0.4 of it, and some lie between.", "The hybrid's gaps of these glasses can miss those of real films by about 2 eV either way. Silica's is 9.9 eV against a measured 8.9 (Afanas'ev and Stesmans, 2000), and MgO's barriers on GaN are 2.3 eV for holes and 0.1 for electrons, against a measured 1.2 and 2.8 (Supardan and colleagues, 2019)."], "quench_ps": 13.8, "partly_crystallised": false, "strongest_bragg_peak_of_the_cations": 0.237, "barriers_ev": {"electrons": 1.6, "holes": 1.03}, "r2scan_gap_at_one_k_point_ev": 2.27, "largest_force_left_ev_angstrom": 0.031, "structure_from_learned_potential": {"lattice_angstrom": [[9.567, 5.524, 0.0], [-9.567, 5.524, 0.0], [0.0, 0.0, 46.194]], "sites_fractional": [["Ga", 0.9986, 0.4977, 0.6099], ["Ga", 0.1682, 0.8332, 0.6065], ["Ga", 0.9996, 0.9983, 0.6084], ["Ga", 0.168, 0.3391, 0.6093], ["Ga", 0.3334, 0.6676, 0.6067], ["Ga", 0.3358, 0.1698, 0.608], ["Ga", 0.5023, 0.5002, 0.6063], ["Ga", 0.6716, 0.8389, 0.6056], ["Ga", 0.4994, 0.9979, 0.6055], ["Ga", 0.6651, 0.3278, 0.6064], ["Ga", 0.8307, 0.6603, 0.6069], ["Ga", 0.8348, 0.167, 0.6082], ["N", 0.165, 0.6645, 0.5943], ["N", 0.3329, 0.002, 0.5933], ["N", 0.1677, 0.1693, 0.5955], ["N", 0.3341, 0.5006, 0.5936], ["N", 0.4997, 0.8318, 0.5926], ["N", 0.5004, 0.333, 0.5933], ["N", 0.6688, 0.6685, 0.5933], ["N", 0.8381, 0.0028, 0.593], ["N", 0.6671, 0.1628, 0.593], ["N", 0.8337, 0.4959, 0.5933], ["N", 0.9991, 0.8312, 0.5941], ["N", 0.0008, 0.3348, 0.5942], ["Ga", 0.1658, 0.6656, 0.5515], ["Ga", 0.3332, 0.0006, 0.551], ["Ga", 0.1667, 0.1674, 0.5522], ["Ga", 0.3329, 0.4996, 0.5513], ["Ga", 0.4997, 0.8328, 0.5507], ["Ga", 0.5, 0.333, 0.551], ["Ga", 0.6672, 0.6669, 0.551], ["Ga", 0.8345, 0.001, 0.5511], ["Ga", 0.6674, 0.1663, 0.551], ["Ga", 0.8341, 0.4994, 0.5513], ["Ga", 0.9996, 0.8333, 0.5515], ["Ga", 0.0002, 0.3338, 0.5519], ["N", 0.0, 0.5, 0.5373], ["N", 0.1667, 0.8333, 0.5373], ["N", 0.0, 0.0, 0.5373], ["N", 0.1667, 0.3333, 0.5373], ["N", 0.3333, 0.6667, 0.5373], ["N", 0.3333, 0.1667, 0.5373], ["N", 0.5, 0.5, 0.5373], ["N", 0.6667, 0.8333, 0.5373], ["N", 0.5, 0.0, 0.5373], ["N", 0.6667, 0.3333, 0.5373], ["N", 0.8333, 0.6667, 0.5373], ["N", 0.8333, 0.1667, 0.5373], ["Ga", 0.0, 0.5, 0.4949], ["Ga", 0.1667, 0.8333, 0.4949], ["Ga", 0.0, 0.0, 0.4949], ["Ga", 0.1667, 0.3333, 0.4949], ["Ga", 0.3333, 0.6667, 0.4949], ["Ga", 0.3333, 0.1667, 0.4949], ["Ga", 0.5, 0.5, 0.4949], ["Ga", 0.6667, 0.8333, 0.4949], ["Ga", 0.5, 0.0, 0.4949], ["Ga", 0.6667, 0.3333, 0.4949], ["Ga", 0.8333, 0.6667, 0.4949], ["Ga", 0.8333, 0.1667, 0.4949], ["N", 0.1667, 0.6667, 0.4811], ["N", 0.3333, 1.0, 0.4811], ["N", 0.1667, 0.1667, 0.4811], ["N", 0.3333, 0.5, 0.4811], ["N", 0.5, 0.8333, 0.4811], ["N", 0.5, 0.3333, 0.4811], ["N", 0.6667, 0.6667, 0.4811], ["N", 0.8333, 1.0, 0.4811], ["N", 0.6667, 0.1667, 0.4811], ["N", 0.8333, 0.5, 0.4811], ["N", 0.0, 0.8333, 0.4811], ["N", 1.0, 0.3333, 0.4811], ["Ga", 0.1667, 0.6667, 0.4387], ["Ga", 0.3333, 1.0, 0.4387], ["Ga", 0.1667, 0.1667, 0.4387], ["Ga", 0.3333, 0.5, 0.4387], ["Ga", 0.5, 0.8333, 0.4387], ["Ga", 0.5, 0.3333, 0.4387], ["Ga", 0.6667, 0.6667, 0.4387], ["Ga", 0.8333, 1.0, 0.4387], ["Ga", 0.6667, 0.1667, 0.4387], ["Ga", 0.8333, 0.5, 0.4387], ["Ga", 0.0, 0.8333, 0.4387], ["Ga", 1.0, 0.3333, 0.4387], ["N", 0.0, 0.5, 0.4249], ["N", 0.1667, 0.8333, 0.4249], ["N", 0.0, 0.0, 0.4249], ["N", 0.1667, 0.3333, 0.4249], ["N", 0.3333, 0.6667, 0.4249], ["N", 0.3333, 0.1667, 0.4249], ["N", 0.5, 0.5, 0.4249], ["N", 0.6667, 0.8333, 0.4249], ["N", 0.5, 0.0, 0.4249], ["N", 0.6667, 0.3333, 0.4249], ["N", 0.8333, 0.6667, 0.4249], ["N", 0.8333, 0.1667, 0.4249], ["Ga", 0.0, 0.5, 0.3825], ["Ga", 0.1667, 0.8333, 0.3825], ["Ga", 0.0, 0.0, 0.3825], ["Ga", 0.1667, 0.3333, 0.3825], ["Ga", 0.3333, 0.6667, 0.3825], ["Ga", 0.3333, 0.1667, 0.3825], ["Ga", 0.5, 0.5, 0.3825], ["Ga", 0.6667, 0.8333, 0.3825], ["Ga", 0.5, 0.0, 0.3825], ["Ga", 0.6667, 0.3333, 0.3825], ["Ga", 0.8333, 0.6667, 0.3825], ["Ga", 0.8333, 0.1667, 0.3825], ["N", 0.1667, 0.6667, 0.3686], ["N", 0.3333, 1.0, 0.3686], ["N", 0.1667, 0.1667, 0.3686], ["N", 0.3333, 0.5, 0.3686], ["N", 0.5, 0.8333, 0.3686], ["N", 0.5, 0.3333, 0.3686], ["N", 0.6667, 0.6667, 0.3686], ["N", 0.8333, 1.0, 0.3686], ["N", 0.6667, 0.1667, 0.3686], ["N", 0.8333, 0.5, 0.3686], ["N", 0.0, 0.8333, 0.3686], ["N", 1.0, 0.3333, 0.3686], ["H", 0.3333, 1.0, 0.3466], ["H", 0.1667, 0.1667, 0.3466], ["H", 0.3333, 0.5, 0.3466], ["H", 0.5, 0.8333, 0.3466], ["H", 0.6667, 0.6667, 0.3466], ["H", 0.6667, 0.1667, 0.3466], ["H", 0.8333, 0.5, 0.3466], ["H", 0.0, 0.8333, 0.3466], ["H", 1.0, 0.3333, 0.3466], ["Ga", 0.0037, 0.5033, 0.0016], ["Ga", 0.1675, 0.8334, 0.0002], ["Ga", 0.9953, 0.9963, 0.998], ["Ga", 0.1665, 0.3315, 0.9982], ["Ga", 0.3344, 0.666, 0.999], ["Ga", 0.3288, 0.1604, 0.0008], ["Ga", 0.5032, 0.5017, 0.9997], ["Ga", 0.6662, 0.846, 0.9979], ["Ga", 0.5009, 0.0032, 0.9992], ["Ga", 0.6699, 0.3341, 0.0096], ["Ga", 0.8311, 0.6695, 0.9989], ["Ga", 0.8388, 0.1711, 0.9997], ["N", 0.1701, 0.668, 0.0145], ["N", 0.3346, 0.9993, 0.0145], ["N", 0.1638, 0.1647, 0.013], ["N", 0.3334, 0.4974, 0.0129], ["N", 0.4983, 0.8358, 0.0135], ["N", 0.4995, 0.331, 0.0142], ["N", 0.6658, 0.6739, 0.0126], ["N", 0.8351, 0.0041, 0.0138], ["N", 0.6691, 0.1661, 0.0146], ["N", 0.8348, 0.5042, 0.0145], ["N", 0.9994, 0.833, 0.0136], ["N", 0.0042, 0.3361, 0.0141], ["Ga", 0.1683, 0.6677, 0.0563], ["Ga", 0.3336, 0.9994, 0.0563], ["Ga", 0.1652, 0.1662, 0.0556], ["Ga", 0.3326, 0.4996, 0.0555], ["Ga", 0.5, 0.8332, 0.0556], ["Ga", 0.4975, 0.333, 0.0573], ["Ga", 0.6668, 0.6686, 0.0553], ["Ga", 0.8338, 0.9999, 0.0558], ["Ga", 0.6669, 0.1636, 0.0573], ["Ga", 0.8361, 0.5034, 0.0574], ["Ga", 0.0004, 0.8341, 0.0557], ["Ga", 0.001, 0.3333, 0.0561], ["N", 0.0, 0.5, 0.0701], ["N", 0.1667, 0.8333, 0.0701], ["N", 0.0, 0.0, 0.0701], ["N", 0.1667, 0.3333, 0.0701], ["N", 0.3333, 0.6667, 0.0701], ["N", 0.3333, 0.1667, 0.0701], ["N", 0.5, 0.5, 0.0701], ["N", 0.6667, 0.8333, 0.0701], ["N", 0.5, 0.0, 0.0701], ["N", 0.6667, 0.3333, 0.0701], ["N", 0.8333, 0.6667, 0.0701], ["N", 0.8333, 0.1667, 0.0701], ["Ga", 0.0, 0.5, 0.1124], ["Ga", 0.1667, 0.8333, 0.1124], ["Ga", 0.0, 0.0, 0.1124], ["Ga", 0.1667, 0.3333, 0.1124], ["Ga", 0.3333, 0.6667, 0.1124], ["Ga", 0.3333, 0.1667, 0.1124], ["Ga", 0.5, 0.5, 0.1124], ["Ga", 0.6667, 0.8333, 0.1124], ["Ga", 0.5, 0.0, 0.1124], ["Ga", 0.6667, 0.3333, 0.1124], ["Ga", 0.8333, 0.6667, 0.1124], ["Ga", 0.8333, 0.1667, 0.1124], ["N", 0.1667, 0.6667, 0.1263], ["N", 0.3333, 1.0, 0.1263], ["N", 0.1667, 0.1667, 0.1263], ["N", 0.3333, 0.5, 0.1263], ["N", 0.5, 0.8333, 0.1263], ["N", 0.5, 0.3333, 0.1263], ["N", 0.6667, 0.6667, 0.1263], ["N", 0.8333, 1.0, 0.1263], ["N", 0.6667, 0.1667, 0.1263], ["N", 0.8333, 0.5, 0.1263], ["N", 0.0, 0.8333, 0.1263], ["N", 1.0, 0.3333, 0.1263], ["Ga", 0.1667, 0.6667, 0.1687], ["Ga", 0.3333, 1.0, 0.1687], ["Ga", 0.1667, 0.1667, 0.1687], ["Ga", 0.3333, 0.5, 0.1687], ["Ga", 0.5, 0.8333, 0.1687], ["Ga", 0.5, 0.3333, 0.1687], ["Ga", 0.6667, 0.6667, 0.1687], ["Ga", 0.8333, 1.0, 0.1687], ["Ga", 0.6667, 0.1667, 0.1687], ["Ga", 0.8333, 0.5, 0.1687], ["Ga", 0.0, 0.8333, 0.1687], ["Ga", 1.0, 0.3333, 0.1687], ["N", 0.0, 0.5, 0.1825], ["N", 0.1667, 0.8333, 0.1825], ["N", 0.0, 0.0, 0.1825], ["N", 0.1667, 0.3333, 0.1825], ["N", 0.3333, 0.6667, 0.1825], ["N", 0.3333, 0.1667, 0.1825], ["N", 0.5, 0.5, 0.1825], ["N", 0.6667, 0.8333, 0.1825], ["N", 0.5, 0.0, 0.1825], ["N", 0.6667, 0.3333, 0.1825], ["N", 0.8333, 0.6667, 0.1825], ["N", 0.8333, 0.1667, 0.1825], ["Ga", 0.0, 0.5, 0.2249], ["Ga", 0.1667, 0.8333, 0.2249], ["Ga", 0.0, 0.0, 0.2249], ["Ga", 0.1667, 0.3333, 0.2249], ["Ga", 0.3333, 0.6667, 0.2249], ["Ga", 0.3333, 0.1667, 0.2249], ["Ga", 0.5, 0.5, 0.2249], ["Ga", 0.6667, 0.8333, 0.2249], ["Ga", 0.5, 0.0, 0.2249], ["Ga", 0.6667, 0.3333, 0.2249], ["Ga", 0.8333, 0.6667, 0.2249], ["Ga", 0.8333, 0.1667, 0.2249], ["N", 0.1667, 0.6667, 0.2387], ["N", 0.3333, 1.0, 0.2387], ["N", 0.1667, 0.1667, 0.2387], ["N", 0.3333, 0.5, 0.2387], ["N", 0.5, 0.8333, 0.2387], ["N", 0.5, 0.3333, 0.2387], ["N", 0.6667, 0.6667, 0.2387], ["N", 0.8333, 1.0, 0.2387], ["N", 0.6667, 0.1667, 0.2387], ["N", 0.8333, 0.5, 0.2387], ["N", 0.0, 0.8333, 0.2387], ["N", 1.0, 0.3333, 0.2387], ["H", 0.3333, 1.0, 0.2608], ["H", 0.1667, 0.1667, 0.2608], ["H", 0.3333, 0.5, 0.2608], ["H", 0.5, 0.8333, 0.2608], ["H", 0.6667, 0.6667, 0.2608], ["H", 0.6667, 0.1667, 0.2608], ["H", 0.8333, 0.5, 0.2608], ["H", 0.0, 0.8333, 0.2608], ["H", 1.0, 0.3333, 0.2608], ["O", 0.3759, 0.3037, 0.9101], ["O", 0.994, 0.3478, 0.8597], ["O", 0.6417, 0.4412, 0.8733], ["Zr", 0.7562, 0.7317, 0.7807], ["Dy", 0.9375, 0.1209, 0.8721], ["Zr", 0.5753, 0.7833, 0.8759], ["O", 0.7641, 0.1636, 0.8118], ["O", 0.4824, 0.7932, 0.7761], ["Dy", 0.123, 0.7604, 0.7379], ["O", 0.9953, 0.4988, 0.6508], ["O", 0.5624, 0.6808, 0.9121], ["O", 0.6501, 0.2294, 0.9186], ["Dy", 0.9953, 0.8097, 0.6709], ["Dy", 0.9883, 0.631, 0.8034], ["O", 0.3451, 0.7169, 0.8586], ["O", 0.6634, 0.8509, 0.6454], ["O", 0.666, 0.3164, 0.6459], ["Zr", 0.6272, 0.9773, 0.7932], ["O", 0.8417, 0.0888, 0.7045], ["O", 0.1779, 0.8283, 0.9609], ["O", 0.103, 0.0916, 0.8871], ["O", 0.8514, 0.4212, 0.8257], ["O", 0.0027, 0.5119, 0.9622], ["O", 0.0142, 0.0156, 0.7455], ["Dy", 0.1329, 0.5852, 0.8733], ["O", 0.7833, 0.329, 0.7105], ["O", 0.5161, 0.9252, 0.9012], ["Dy", 0.1611, 0.1374, 0.9335], ["Dy", 0.6571, 0.021, 0.6752], ["Dy", 0.4643, 0.6802, 0.7357], ["O", 0.5079, 0.5113, 0.6462], ["O", 0.9969, 0.9873, 0.6487], ["O", 0.6274, 0.3352, 0.7669], ["Zr", 0.0084, 0.3774, 0.934], ["O", 0.1845, 0.4811, 0.91], ["O", 0.8454, 0.2038, 0.9607], ["Dy", 0.3752, 0.5116, 0.9311], ["Zr", 0.5119, 0.1408, 0.744], ["Dy", 0.0163, 0.1657, 0.6725], ["O", 0.0631, 0.365, 0.7156], ["O", 0.057, 0.6978, 0.8471], ["O", 0.9837, 0.9864, 0.9582], ["Dy", 0.7823, 0.81, 0.9319], ["Zr", 0.8613, 0.2269, 0.7323], ["Dy", 0.4301, 0.3606, 0.6837], ["O", 0.4711, 0.5817, 0.8553], ["O", 0.7411, 0.7786, 0.858], ["O", 0.2838, 0.0261, 0.8435], ["O", 0.8258, 0.6659, 0.9596], ["O", 0.4911, 0.0708, 0.7015], ["O", 0.3558, 0.174, 0.6493], ["O", 0.7612, 0.9583, 0.9001], ["O", 0.0484, 0.93, 0.8086], ["Zr", 0.8008, 0.4598, 0.6709], ["Zr", 0.3438, 0.0098, 0.669], ["O", 0.6276, 0.6048, 0.7489], ["O", 0.4806, 0.0645, 0.793], ["Dy", 0.001, 0.6867, 0.9333], ["O", 0.1781, 0.9349, 0.7017], ["O", 0.9509, 0.5011, 0.9061], ["O", 0.8753, 0.2205, 0.9065], ["O", 0.1794, 0.8462, 0.6471], ["Zr", 0.6952, 0.0674, 0.9303], ["Zr", 0.6447, 0.5789, 0.8436], ["O", 0.5604, 0.8159, 0.6989], ["Dy", 0.4176, 0.2583, 0.8641], ["Zr", 0.257, 0.991, 0.7976], ["Zr", 0.2063, 0.1025, 0.7307], ["Dy", 0.17, 0.5197, 0.679], ["O", 0.6707, 0.0967, 0.7525], ["O", 0.1896, 0.7962, 0.7862], ["O", 0.6815, 0.9024, 0.9594], ["O", 0.327, 0.4956, 0.7663], ["Zr", 0.9668, 0.3231, 0.8167], ["Zr", 0.0156, 0.0714, 0.7879], ["O", 0.7915, 0.9318, 0.7861], ["O", 0.955, 0.6396, 0.7028], ["O", 0.562, 0.8925, 0.8336], ["O", 0.9354, 0.7951, 0.9048], ["Dy", 0.7773, 0.5124, 0.7359], ["O", 0.8329, 0.637, 0.6468], ["O", 0.4206, 0.266, 0.7318], ["O", 0.3393, 0.6669, 0.6478], ["O", 0.0089, 0.1622, 0.8258], ["O", 0.5637, 0.1763, 0.8578], ["O", 0.3038, 0.9982, 0.7505], ["O", 0.1436, 0.5123, 0.8047], ["O", 0.837, 0.1567, 0.6477], ["Dy", 0.0637, 0.8747, 0.8671], ["O", 0.5159, 0.0254, 0.9593], ["O", 0.2378, 0.6459, 0.7281], ["O", 0.3289, 0.152, 0.9611], ["O", 0.1577, 0.3231, 0.9567], ["O", 0.2387, 0.1657, 0.7796], ["Dy", 0.775, 0.3413, 0.8799], ["O", 0.5082, 0.4716, 0.961], ["Zr", 0.5101, 0.6797, 0.6651], ["Dy", 0.4556, 0.3994, 0.7752], ["Dy", 0.6389, 0.2719, 0.8127], ["O", 0.1633, 0.3565, 0.6495], ["O", 0.4891, 0.3526, 0.8214], ["Dy", 0.4134, 0.9417, 0.8617], ["O", 0.209, 0.8147, 0.898], ["O", 0.9114, 0.7114, 0.7612], ["O", 0.5642, 0.613, 0.8026], ["O", 0.9762, 0.5099, 0.7593], ["O", 0.3485, 0.6651, 0.9592], ["O", 0.6564, 0.4759, 0.6954], ["O", 0.7971, 0.6351, 0.8128], ["Dy", 0.52, 0.2977, 0.9401], ["Dy", 0.3891, 0.6498, 0.8146], ["O", 0.3874, 0.5323, 0.6966], ["Zr", 0.1369, 0.4705, 0.7558], ["Dy", 0.3516, 0.8408, 0.936], ["O", 0.9948, 0.2597, 0.7708], ["O", 0.4824, 0.9843, 0.6457], ["O", 0.2063, 0.2056, 0.6965]]}, "structure_after_r2scan": {"lattice_angstrom": [[9.567, 5.524, 0.0], [-9.567, 5.524, 0.0], [0.0, 0.0, 46.194]], "sites_fractional": [["Ga", 0.9973, 0.4969, 0.61], ["Ga", 0.1666, 0.8328, 0.6068], ["Ga", 0.9981, 0.9977, 0.6083], ["Ga", 0.1663, 0.3381, 0.6095], ["Ga", 0.3316, 0.6666, 0.6068], ["Ga", 0.3352, 0.1694, 0.6081], ["Ga", 0.5013, 0.4997, 0.6064], ["Ga", 0.6698, 0.838, 0.6057], ["Ga", 0.4973, 0.997, 0.6057], ["Ga", 0.6645, 0.3276, 0.6068], ["Ga", 0.83, 0.6595, 0.6071], ["Ga", 0.8334, 0.1661, 0.6082], ["N", 0.1638, 0.6643, 0.5944], ["N", 0.3314, 0.0014, 0.5932], ["N", 0.1668, 0.1687, 0.5955], ["N", 0.3329, 0.4999, 0.5937], ["N", 0.4979, 0.8311, 0.5926], ["N", 0.5001, 0.333, 0.5934], ["N", 0.6681, 0.668, 0.5934], ["N", 0.8365, 0.0018, 0.5929], ["N", 0.6654, 0.1621, 0.5931], ["N", 0.8328, 0.4953, 0.5934], ["N", 0.998, 0.8307, 0.5941], ["N", 0.9996, 0.3342, 0.5942], ["Ga", 0.1656, 0.6656, 0.5517], ["Ga", 0.333, 0.0006, 0.5511], ["Ga", 0.1666, 0.1674, 0.5523], ["Ga", 0.3327, 0.4995, 0.5515], ["Ga", 0.4995, 0.8329, 0.5508], ["Ga", 0.5001, 0.3331, 0.5512], ["Ga", 0.6672, 0.667, 0.5512], ["Ga", 0.8343, 0.0009, 0.5511], ["Ga", 0.6672, 0.1662, 0.5512], ["Ga", 0.8339, 0.4993, 0.5514], ["Ga", 0.9995, 0.8332, 0.5516], ["Ga", 0.0, 0.3338, 0.552], ["N", 0.0, 0.5, 0.5373], ["N", 0.1667, 0.8333, 0.5373], ["N", 0.0, 0.0, 0.5373], ["N", 0.1667, 0.3333, 0.5373], ["N", 0.3333, 0.6667, 0.5373], ["N", 0.3333, 0.1667, 0.5373], ["N", 0.5, 0.5, 0.5373], ["N", 0.6667, 0.8333, 0.5373], ["N", 0.5, 0.0, 0.5373], ["N", 0.6667, 0.3333, 0.5373], ["N", 0.8333, 0.6667, 0.5373], ["N", 0.8333, 0.1667, 0.5373], ["Ga", 0.0, 0.5, 0.4949], ["Ga", 0.1667, 0.8333, 0.4949], ["Ga", 0.0, 0.0, 0.4949], ["Ga", 0.1667, 0.3333, 0.4949], ["Ga", 0.3333, 0.6667, 0.4949], ["Ga", 0.3333, 0.1667, 0.4949], ["Ga", 0.5, 0.5, 0.4949], ["Ga", 0.6667, 0.8333, 0.4949], ["Ga", 0.5, 0.0, 0.4949], ["Ga", 0.6667, 0.3333, 0.4949], ["Ga", 0.8333, 0.6667, 0.4949], ["Ga", 0.8333, 0.1667, 0.4949], ["N", 0.1667, 0.6667, 0.4811], ["N", 0.3333, 1.0, 0.4811], ["N", 0.1667, 0.1667, 0.4811], ["N", 0.3333, 0.5, 0.4811], ["N", 0.5, 0.8333, 0.4811], ["N", 0.5, 0.3333, 0.4811], ["N", 0.6667, 0.6667, 0.4811], ["N", 0.8333, 1.0, 0.4811], ["N", 0.6667, 0.1667, 0.4811], ["N", 0.8333, 0.5, 0.4811], ["N", 0.0, 0.8333, 0.4811], ["N", 1.0, 0.3333, 0.4811], ["Ga", 0.1667, 0.6667, 0.4387], ["Ga", 0.3333, 1.0, 0.4387], ["Ga", 0.1667, 0.1667, 0.4387], ["Ga", 0.3333, 0.5, 0.4387], ["Ga", 0.5, 0.8333, 0.4387], ["Ga", 0.5, 0.3333, 0.4387], ["Ga", 0.6667, 0.6667, 0.4387], ["Ga", 0.8333, 1.0, 0.4387], ["Ga", 0.6667, 0.1667, 0.4387], ["Ga", 0.8333, 0.5, 0.4387], ["Ga", 0.0, 0.8333, 0.4387], ["Ga", 1.0, 0.3333, 0.4387], ["N", 0.0, 0.5, 0.4249], ["N", 0.1667, 0.8333, 0.4249], ["N", 0.0, 0.0, 0.4249], ["N", 0.1667, 0.3333, 0.4249], ["N", 0.3333, 0.6667, 0.4249], ["N", 0.3333, 0.1667, 0.4249], ["N", 0.5, 0.5, 0.4249], ["N", 0.6667, 0.8333, 0.4249], ["N", 0.5, 0.0, 0.4249], ["N", 0.6667, 0.3333, 0.4249], ["N", 0.8333, 0.6667, 0.4249], ["N", 0.8333, 0.1667, 0.4249], ["Ga", 0.0, 0.5, 0.3825], ["Ga", 0.1667, 0.8333, 0.3825], ["Ga", 0.0, 0.0, 0.3825], ["Ga", 0.1667, 0.3333, 0.3825], ["Ga", 0.3333, 0.6667, 0.3825], ["Ga", 0.3333, 0.1667, 0.3825], ["Ga", 0.5, 0.5, 0.3825], ["Ga", 0.6667, 0.8333, 0.3825], ["Ga", 0.5, 0.0, 0.3825], ["Ga", 0.6667, 0.3333, 0.3825], ["Ga", 0.8333, 0.6667, 0.3825], ["Ga", 0.8333, 0.1667, 0.3825], ["N", 0.1667, 0.6667, 0.3686], ["N", 0.3333, 1.0, 0.3686], ["N", 0.1667, 0.1667, 0.3686], ["N", 0.3333, 0.5, 0.3686], ["N", 0.5, 0.8333, 0.3686], ["N", 0.5, 0.3333, 0.3686], ["N", 0.6667, 0.6667, 0.3686], ["N", 0.8333, 1.0, 0.3686], ["N", 0.6667, 0.1667, 0.3686], ["N", 0.8333, 0.5, 0.3686], ["N", 0.0, 0.8333, 0.3686], ["N", 1.0, 0.3333, 0.3686], ["H", 0.3333, 1.0, 0.3466], ["H", 0.1667, 0.1667, 0.3466], ["H", 0.3333, 0.5, 0.3466], ["H", 0.5, 0.8333, 0.3466], ["H", 0.6667, 0.6667, 0.3466], ["H", 0.6667, 0.1667, 0.3466], ["H", 0.8333, 0.5, 0.3466], ["H", 0.0, 0.8333, 0.3466], ["H", 1.0, 0.3333, 0.3466], ["Ga", 0.0034, 0.5033, 0.0016], ["Ga", 0.1677, 0.8331, 0.9999], ["Ga", 0.9949, 0.9957, 0.9978], ["Ga", 0.1658, 0.3314, 0.9979], ["Ga", 0.3345, 0.6655, 0.9989], ["Ga", 0.3293, 0.1607, 0.0003], ["Ga", 0.503, 0.5021, 0.9995], ["Ga", 0.6664, 0.8463, 0.9978], ["Ga", 0.5002, 0.002, 0.9988], ["Ga", 0.6699, 0.3339, 0.0093], ["Ga", 0.8309, 0.6692, 0.9988], ["Ga", 0.8382, 0.1709, 0.9995], ["N", 0.1703, 0.668, 0.0144], ["N", 0.3346, 0.9996, 0.0142], ["N", 0.164, 0.1648, 0.0127], ["N", 0.333, 0.4969, 0.0128], ["N", 0.4984, 0.8355, 0.0135], ["N", 0.4995, 0.3313, 0.0141], ["N", 0.666, 0.6741, 0.0125], ["N", 0.8353, 0.0043, 0.0138], ["N", 0.6683, 0.1655, 0.0144], ["N", 0.8347, 0.5041, 0.0146], ["N", 0.9997, 0.8327, 0.0134], ["N", 0.004, 0.3361, 0.014], ["Ga", 0.1684, 0.6678, 0.0561], ["Ga", 0.3335, 0.9994, 0.056], ["Ga", 0.1651, 0.1662, 0.0553], ["Ga", 0.3323, 0.4995, 0.0554], ["Ga", 0.4999, 0.8332, 0.0555], ["Ga", 0.4974, 0.333, 0.057], ["Ga", 0.6668, 0.6688, 0.0552], ["Ga", 0.8338, 1.0, 0.0556], ["Ga", 0.6667, 0.1635, 0.0571], ["Ga", 0.8361, 0.5035, 0.0573], ["Ga", 0.0004, 0.834, 0.0555], ["Ga", 0.0012, 0.3333, 0.056], ["N", 0.0, 0.5, 0.0701], ["N", 0.1667, 0.8333, 0.0701], ["N", 0.0, 0.0, 0.0701], ["N", 0.1667, 0.3333, 0.0701], ["N", 0.3333, 0.6667, 0.0701], ["N", 0.3333, 0.1667, 0.0701], ["N", 0.5, 0.5, 0.0701], ["N", 0.6667, 0.8333, 0.0701], ["N", 0.5, 0.0, 0.0701], ["N", 0.6667, 0.3333, 0.0701], ["N", 0.8333, 0.6667, 0.0701], ["N", 0.8333, 0.1667, 0.0701], ["Ga", 0.0, 0.5, 0.1124], ["Ga", 0.1667, 0.8333, 0.1124], ["Ga", 0.0, 0.0, 0.1124], ["Ga", 0.1667, 0.3333, 0.1124], ["Ga", 0.3333, 0.6667, 0.1124], ["Ga", 0.3333, 0.1667, 0.1124], ["Ga", 0.5, 0.5, 0.1124], ["Ga", 0.6667, 0.8333, 0.1124], ["Ga", 0.5, 0.0, 0.1124], ["Ga", 0.6667, 0.3333, 0.1124], ["Ga", 0.8333, 0.6667, 0.1124], ["Ga", 0.8333, 0.1667, 0.1124], ["N", 0.1667, 0.6667, 0.1263], ["N", 0.3333, 1.0, 0.1263], ["N", 0.1667, 0.1667, 0.1263], ["N", 0.3333, 0.5, 0.1263], ["N", 0.5, 0.8333, 0.1263], ["N", 0.5, 0.3333, 0.1263], ["N", 0.6667, 0.6667, 0.1263], ["N", 0.8333, 1.0, 0.1263], ["N", 0.6667, 0.1667, 0.1263], ["N", 0.8333, 0.5, 0.1263], ["N", 0.0, 0.8333, 0.1263], ["N", 1.0, 0.3333, 0.1263], ["Ga", 0.1667, 0.6667, 0.1687], ["Ga", 0.3333, 1.0, 0.1687], ["Ga", 0.1667, 0.1667, 0.1687], ["Ga", 0.3333, 0.5, 0.1687], ["Ga", 0.5, 0.8333, 0.1687], ["Ga", 0.5, 0.3333, 0.1687], ["Ga", 0.6667, 0.6667, 0.1687], ["Ga", 0.8333, 1.0, 0.1687], ["Ga", 0.6667, 0.1667, 0.1687], ["Ga", 0.8333, 0.5, 0.1687], ["Ga", 0.0, 0.8333, 0.1687], ["Ga", 1.0, 0.3333, 0.1687], ["N", 0.0, 0.5, 0.1825], ["N", 0.1667, 0.8333, 0.1825], ["N", 0.0, 0.0, 0.1825], ["N", 0.1667, 0.3333, 0.1825], ["N", 0.3333, 0.6667, 0.1825], ["N", 0.3333, 0.1667, 0.1825], ["N", 0.5, 0.5, 0.1825], ["N", 0.6667, 0.8333, 0.1825], ["N", 0.5, 0.0, 0.1825], ["N", 0.6667, 0.3333, 0.1825], ["N", 0.8333, 0.6667, 0.1825], ["N", 0.8333, 0.1667, 0.1825], ["Ga", 0.0, 0.5, 0.2249], ["Ga", 0.1667, 0.8333, 0.2249], ["Ga", 0.0, 0.0, 0.2249], ["Ga", 0.1667, 0.3333, 0.2249], ["Ga", 0.3333, 0.6667, 0.2249], ["Ga", 0.3333, 0.1667, 0.2249], ["Ga", 0.5, 0.5, 0.2249], ["Ga", 0.6667, 0.8333, 0.2249], ["Ga", 0.5, 0.0, 0.2249], ["Ga", 0.6667, 0.3333, 0.2249], ["Ga", 0.8333, 0.6667, 0.2249], ["Ga", 0.8333, 0.1667, 0.2249], ["N", 0.1667, 0.6667, 0.2387], ["N", 0.3333, 1.0, 0.2387], ["N", 0.1667, 0.1667, 0.2387], ["N", 0.3333, 0.5, 0.2387], ["N", 0.5, 0.8333, 0.2387], ["N", 0.5, 0.3333, 0.2387], ["N", 0.6667, 0.6667, 0.2387], ["N", 0.8333, 1.0, 0.2387], ["N", 0.6667, 0.1667, 0.2387], ["N", 0.8333, 0.5, 0.2387], ["N", 0.0, 0.8333, 0.2387], ["N", 1.0, 0.3333, 0.2387], ["H", 0.3333, 1.0, 0.2608], ["H", 0.1667, 0.1667, 0.2608], ["H", 0.3333, 0.5, 0.2608], ["H", 0.5, 0.8333, 0.2608], ["H", 0.6667, 0.6667, 0.2608], ["H", 0.6667, 0.1667, 0.2608], ["H", 0.8333, 0.5, 0.2608], ["H", 0.0, 0.8333, 0.2608], ["H", 1.0, 0.3333, 0.2608], ["O", 0.3727, 0.3055, 0.9098], ["O", 0.9891, 0.3468, 0.8599], ["O", 0.6376, 0.4388, 0.8729], ["Zr", 0.7488, 0.7296, 0.7805], ["Dy", 0.9342, 0.1193, 0.8717], ["Zr", 0.5704, 0.781, 0.8755], ["O", 0.7586, 0.1594, 0.8138], ["O", 0.4808, 0.7932, 0.7759], ["Dy", 0.119, 0.7567, 0.7381], ["O", 0.9946, 0.4973, 0.6507], ["O", 0.5586, 0.6809, 0.9121], ["O", 0.6493, 0.2298, 0.9189], ["Dy", 0.9914, 0.8098, 0.6714], ["Dy", 0.9849, 0.6344, 0.8036], ["O", 0.3396, 0.7133, 0.8593], ["O", 0.6577, 0.8488, 0.6454], ["O", 0.6671, 0.3175, 0.6461], ["Zr", 0.6253, 0.9768, 0.7932], ["O", 0.8355, 0.0849, 0.7038], ["O", 0.1782, 0.8266, 0.9607], ["O", 0.1011, 0.0941, 0.8872], ["O", 0.8498, 0.4216, 0.8246], ["O", 0.9999, 0.5117, 0.9623], ["O", 0.0143, 0.0401, 0.7444], ["Dy", 0.1255, 0.5794, 0.8725], ["O", 0.7855, 0.3302, 0.7109], ["O", 0.515, 0.9265, 0.9009], ["Dy", 0.1578, 0.1381, 0.9336], ["Dy", 0.6522, 0.0185, 0.6749], ["Dy", 0.4592, 0.6764, 0.7357], ["O", 0.506, 0.5109, 0.6462], ["O", 0.9934, 0.9867, 0.6485], ["O", 0.6246, 0.3344, 0.7669], ["Zr", 0.0039, 0.3773, 0.9339], ["O", 0.1814, 0.4871, 0.9104], ["O", 0.8429, 0.2041, 0.9607], ["Dy", 0.3716, 0.5103, 0.9304], ["Zr", 0.5084, 0.1391, 0.7444], ["Dy", 0.0141, 0.1639, 0.6729], ["O", 0.0609, 0.3604, 0.7159], ["O", 0.0502, 0.6959, 0.8477], ["O", 0.9823, 0.9838, 0.9582], ["Dy", 0.7776, 0.8068, 0.9315], ["Zr", 0.8586, 0.2214, 0.732], ["Dy", 0.4313, 0.3604, 0.6838], ["O", 0.4649, 0.5786, 0.8554], ["O", 0.7341, 0.7752, 0.8572], ["O", 0.2806, 0.0268, 0.8433], ["O", 0.8234, 0.6636, 0.9594], ["O", 0.4885, 0.0706, 0.7017], ["O", 0.3557, 0.1735, 0.6489], ["O", 0.7586, 0.9564, 0.8998], ["O", 0.0439, 0.9266, 0.8071], ["Zr", 0.8025, 0.4591, 0.6716], ["Zr", 0.3396, 0.0098, 0.6695], ["O", 0.6202, 0.6006, 0.7489], ["O", 0.4788, 0.0654, 0.7926], ["Dy", 0.9988, 0.6864, 0.9335], ["O", 0.173, 0.9321, 0.7021], ["O", 0.9459, 0.4998, 0.9062], ["O", 0.8738, 0.2188, 0.9064], ["O", 0.1748, 0.8472, 0.6472], ["Zr", 0.6933, 0.0659, 0.9302], ["Zr", 0.6371, 0.5751, 0.8431], ["O", 0.5552, 0.8138, 0.6987], ["Dy", 0.4117, 0.2545, 0.8636], ["Zr", 0.2549, 0.9914, 0.7976], ["Zr", 0.2046, 0.1036, 0.7306], ["Dy", 0.1671, 0.5173, 0.6796], ["O", 0.6684, 0.0961, 0.7529], ["O", 0.1903, 0.797, 0.7868], ["O", 0.6816, 0.9021, 0.9593], ["O", 0.3208, 0.4933, 0.7662], ["Zr", 0.9627, 0.3226, 0.8167], ["Zr", 0.0137, 0.0721, 0.7879], ["O", 0.7894, 0.9316, 0.7861], ["O", 0.9534, 0.6368, 0.7026], ["O", 0.5523, 0.8874, 0.8332], ["O", 0.9336, 0.7952, 0.905], ["Dy", 0.7747, 0.5127, 0.7363], ["O", 0.8345, 0.6365, 0.6467], ["O", 0.4175, 0.2653, 0.7318], ["O", 0.3346, 0.6638, 0.6478], ["O", 0.0092, 0.1643, 0.8257], ["O", 0.5583, 0.1745, 0.8578], ["O", 0.2988, 0.9963, 0.7504], ["O", 0.1395, 0.5124, 0.8049], ["O", 0.8344, 0.1539, 0.6474], ["Dy", 0.0673, 0.8764, 0.8682], ["O", 0.512, 0.0195, 0.959], ["O", 0.2346, 0.6426, 0.7274], ["O", 0.329, 0.1549, 0.9605], ["O", 0.1544, 0.3218, 0.9564], ["O", 0.2368, 0.1655, 0.7799], ["Dy", 0.7691, 0.3382, 0.8799], ["O", 0.5057, 0.4734, 0.9608], ["Zr", 0.5054, 0.6776, 0.6652], ["Dy", 0.4511, 0.3985, 0.7755], ["Dy", 0.6358, 0.2718, 0.8127], ["O", 0.1589, 0.3542, 0.6495], ["O", 0.4856, 0.3514, 0.8215], ["Dy", 0.4081, 0.9388, 0.8619], ["O", 0.2107, 0.8247, 0.8972], ["O", 0.9077, 0.7187, 0.7601], ["O", 0.5562, 0.6108, 0.8026], ["O", 0.981, 0.524, 0.7591], ["O", 0.3477, 0.6627, 0.9593], ["O", 0.6571, 0.4759, 0.6956], ["O", 0.7868, 0.6266, 0.8115], ["Dy", 0.518, 0.3022, 0.9392], ["Dy", 0.3842, 0.6511, 0.8145], ["O", 0.384, 0.5285, 0.6964], ["Zr", 0.1318, 0.47, 0.7561], ["Dy", 0.3502, 0.8366, 0.9355], ["O", 0.9855, 0.2631, 0.7713], ["O", 0.4763, 0.9833, 0.6456], ["O", 0.208, 0.2002, 0.695]]}, "definitions": "The barrier for holes is the channel's valence edge less the insulator's, and that for electrons is the insulator's conduction edge less the channel's. By our own rule, the glass's valence edge passes over one filled level for every 20 anions, which in oxides usually puts it 0.2 to 0.7 eV under the highest, and with nitrogen can put it further. Its conduction edge passes over up to as many empty levels that are spread over fewer than ten atoms.", "run_times": ["r²SCAN and HSE06 on the channel's crystal in our DFT code (4 atoms): 11 s on 16 vCPUs (Intel Xeon).", "melt, quench and vibrations of the glass with PET-MAD, 6 runs (100 atoms): 1,843 to 2,062 s each on 4 vCPUs (AMD EPYC).", "r²SCAN relaxation of the glass in our DFT code, 6 runs (100 atoms): 295 to 882 s each on 16 vCPUs (Intel Xeon).", "levels of the glass in our DFT code, once with HSE06 and twice with dielectric-dependent PBE0, 6 runs (100 atoms): 363 to 774 s each on 16 vCPUs (Intel Xeon).", "melt and quench of the insulator on the channel with PET-MAD, 10 runs (285 atoms): 1,331 to 2,233 s each on 16 vCPUs (AMD EPYC).", "r²SCAN relaxation of the stack in our DFT code, 10 runs (375 atoms): 444 to 1,521 s each on 16 vCPUs (Intel Xeon)."]}